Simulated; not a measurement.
{"formula": "Tl2CdCl4", "space_group": "Pbam", "property": "band gap under pressure", "method": {"name": "r²SCAN+rVV10, from cells of slightly less and more volume with the shape and atoms relaxed, at 0 K", "program": "dft", "known_error": "In our tests of r²SCAN on nine mostly stiff crystals without moments, the gap's dE/d ln V was on average 1.0 eV from the measured one and its dE/dP 7 meV per GPa, though a soft crystal's error per GPa can be many times that."}, "notes": ["The slopes leave out spin–orbit coupling, which can change them.", "The remaining notes are on the crystal's structure and ground state.", "Without spin–orbit coupling, the gap in r²SCAN+rVV10 of a halide of Tl or Pb is typically about 10% too narrow.", "With spin–orbit coupling a gap in r²SCAN+rVV10 is usually too narrow, so it needn't be nearer the real one than the gap without."], "structure": {"cell": {"a": 8.301, "b": 11.776, "c": 4.011}, "sites": [["Tl", "4g", 0.0749, 0.3314, 0], ["Cd", "2b", 0, 0, 0.5], ["Cl", "4g", 0.1896, 0.0708, 0], ["Cl", "4h", 0.1394, 0.8046, 0.5]], "relaxed_in": "r²SCAN+rVV10", "starting_structure": "a calculated one from the Alexandria database"}, "values": {"gap_slope_with_pressure_meV_per_GPa": -248, "gap_slope_with_log_volume_eV": 5.5, "least_direct_gap_slope_with_log_volume_eV": 5.65, "hydrostatic_bulk_modulus_GPa": 22.2}, "ground_state": {"method": "r²SCAN+rVV10", "program": "dft", "energy_above_hull_meV_per_atom": 16, "band_gap_eV": 3.21, "band_gap_with_spin_orbit_eV": 3.02, "magnetic_order": "none"}, "notes_on_the_results": {"notes": ["With 2% less and more volume (steps of 0.02 in ln V), and the shape and atoms relaxed, the pressure changes by +0.47 and −0.41 GPa, which is a bulk modulus of 22.2 GPa. Each 1% of volume changes a by 0.16%, b by 0.46% and c by 0.37%.", "The r²SCAN+rVV10 gap changes by −115 meV when squeezed and by +105 meV when stretched, so dE/d ln V is 5.50 eV and dE/dP is −247.8 meV per GPa.", "The least direct gap changes by −115 meV when squeezed and by +111 meV when stretched, so its dE/d ln V is 5.65 eV and its dE/dP is −254.8 meV per GPa."]}, "run_times": {"this_property": ["r²SCAN+rVV10 relaxation in a fixed cell, 6 runs (14 atoms, 120 k-points): from 9 s (3 steps) to 29 s (4 steps) on 16 vCPUs, summing to 1.8 min.", "r²SCAN+rVV10 single point with band energies, 3 runs (14 atoms, 24 k-points, bands at 28 k-points): 10 to 13 s each on 16 vCPUs (Intel Xeon), summing to 33 s.", "Together these used 37 vCPU-minutes."]}}